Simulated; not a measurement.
{"material": "amorphous Hf₃₃La₂₆Al₂₄Y₁₇ oxide", "nominal_atomic_percent": {"Al": 9.01, "Hf": 12.38, "La": 9.76, "O": 62.48, "Y": 6.38}, "how_its_cells_were_made": "The learned potential PET-MAD-S 1.6 cooled 6 melts of about 100 atoms (starting temperature 4200 to 4500 K) at 91 to 99 K/ps, with its pressure corrected to DFT's, to 45% of their starting temperature, and then to 300 K in a few ps. VASP, in r²SCAN+rVV10 without spin, then relaxed each glass's atoms and volume at 0 K. Springs kept the hot anions from pairing. So fast a quench leaves more disorder than a real glass has, and the composition may really crystallise or unmix.", "cell": "Number 4 of 6. One cell's values scatter about the glass's.", "atoms_in_the_cell": {"Al": 9, "Hf": 13, "La": 10, "O": 62, "Y": 5}, "structure": {"method": "A learned potential's quench, last relaxed in r²SCAN+rVV10 by our DFT code.", "cubic_cell_side_angstrom": 11.009, "positions_angstrom": {"Al": [[2.61, 1.01, 2.47], [3.21, 2.34, 7.47], [7.95, 9.38, 6.12], [1.48, 0.35, 8.24], [7.62, 7.25, 2.18], [3.81, 3.15, 4.5], [11.0, 0.13, 2.76], [3.66, 4.85, 1.63], [6.92, 2.62, 5.15]], "Hf": [[10.52, 5.9, 0.28], [4.72, 7.34, 10.69], [0.8, 4.04, 8.35], [7.03, 4.78, 0.2], [7.93, 10.61, 3.63], [6.43, 9.63, 0.63], [8.56, 3.33, 8.32], [0.02, 1.98, 5.73], [8.92, 4.04, 3.05], [5.82, 7.58, 5.78], [9.71, 9.21, 0.92], [0.94, 7.47, 8.74], [0.01, 7.0, 3.37]], "La": [[9.9, 1.92, 0.19], [6.45, 0.77, 8.78], [9.82, 10.21, 8.71], [9.62, 5.98, 6.19], [5.44, 4.49, 7.87], [1.39, 9.53, 5.2], [6.0, 1.86, 1.84], [7.6, 7.45, 8.92], [2.12, 8.37, 1.28], [2.56, 6.22, 5.51]], "O": [[7.96, 3.11, 1.37], [9.34, 0.2, 2.2], [5.36, 7.43, 7.73], [0.77, 5.71, 7.27], [10.48, 10.73, 10.86], [7.93, 9.05, 2.16], [6.08, 10.66, 2.54], [3.04, 0.44, 7.41], [5.46, 2.79, 4.1], [0.12, 0.44, 7.07], [10.89, 7.82, 5.19], [8.75, 1.38, 9.03], [4.12, 8.64, 5.57], [5.48, 9.15, 9.79], [8.24, 9.21, 10.51], [10.38, 2.99, 4.01], [2.57, 2.23, 3.75], [9.45, 5.83, 3.87], [7.84, 5.18, 7.76], [1.33, 1.71, 9.36], [6.63, 0.5, 0.03], [4.53, 8.93, 1.21], [0.98, 6.28, 1.7], [0.95, 1.29, 1.82], [0.03, 7.98, 10.79], [4.01, 3.28, 6.21], [3.77, 1.32, 1.19], [10.02, 7.78, 8.19], [7.8, 7.63, 6.31], [1.55, 2.73, 6.69], [6.61, 7.38, 0.65], [0.16, 9.34, 2.5], [6.56, 9.62, 5.02], [5.12, 5.73, 5.6], [6.23, 7.33, 3.57], [10.05, 3.42, 6.9], [2.12, 7.92, 7.11], [2.82, 10.42, 3.15], [7.02, 2.52, 6.92], [7.54, 5.45, 2.16], [0.41, 0.49, 4.4], [3.72, 6.5, 1.18], [2.42, 3.87, 0.95], [10.16, 3.68, 9.56], [7.0, 3.38, 9.72], [0.82, 5.66, 9.78], [5.65, 5.72, 9.92], [9.49, 7.22, 1.74], [5.29, 4.22, 1.37], [10.36, 4.19, 1.49], [3.56, 4.66, 3.45], [0.9, 5.35, 4.3], [2.14, 7.77, 3.7], [2.79, 3.89, 8.62], [7.7, 1.52, 4.06], [1.32, 9.7, 8.77], [2.96, 7.76, 9.76], [7.65, 9.92, 7.74], [8.61, 5.8, 10.53], [9.13, 10.12, 5.12], [7.59, 4.17, 4.63], [4.54, 2.15, 8.76]], "Y": [[5.86, 5.14, 3.59], [3.72, 9.03, 8.02], [1.15, 3.81, 2.78], [3.05, 2.45, 10.46], [4.66, 9.29, 3.46]]}}, "density": {"method": "The volume that VASP's r²SCAN+rVV10 gave after the learned potential's quench.", "known_error": "It was 4% from the measured density (root mean square) in 45 oxide glasses and dense films.", "g_per_cm3": 6.71}, "thermal_conductivity": {"method": "Calculated by the harmonic theory of Allen and Feldman, in r²SCAN+rVV10 without spin, by our plane-wave PAW DFT code. That relaxed the cell's atoms again at its volume, to 0.003 eV/Å, and found its force constants by perturbation theory, at 500 eV and Γ. They were interpolated to 4×4×4 wavevectors, with the long-ranged forces of the Born charges. A mode's diffusivity sums its couplings to the others by the heat flux, and we gave that sum's delta function a Gaussian's standard deviation of 1.1 meV, which is four spacings of the lower half of the modes. The modes have Bose–Einstein statistics, and the structure is frozen at every temperature. Anharmonicity, the long free paths of sound waves, any electrons' heat and a film's interfaces are left out.", "known_error": "It usually reads low, and it failed its check on films. For about 55 bulk oxide glasses at room temperature, it gave a median 0.8 of the measured value, and 0.65 to 1.1 for eight in ten. About a quarter of those were measured as diffusivities, which we multiplied by our own heat capacities. For 19 oxide and nitride films the median was 0.8 too, but that range was 0.5 to 1.6, and it predicted the changes between one laboratory's films no better than assuming none. In–Zn and In–Ga–Zn oxides read 0.45 to 0.75, and no oxide of Hf or Zr could be checked. Other temperatures are nearly unchecked, and the cold values can be much lower still, as Si₃N₄'s was at 100 K.", "at_300_k_w_per_m_k": 0.78, "along_x_y_and_z_at_300_k_w_per_m_k": [0.802, 0.74, 0.796], "by_temperature_w_per_m_k": {"100 K": 0.386, "150 K": 0.536, "200 K": 0.646, "250 K": 0.725, "300 K": 0.78, "400 K": 0.847, "500 K": 0.884, "600 K": 0.906}}, "dielectric_response": {"method": "Perturbation theory in r²SCAN+rVV10 by our DFT code, on a shifted 2×2×2 mesh, with the ions' part from the harmonic modes at Γ. One soft mode can dominate that part in a cell.", "known_error": "These weren't themselves checked against measurements. In 356 oxide cells both constants were a median 2% above those of a method in VASP, whose static constant erred by about 25% against measured oxides. That one was 1.6 to 1.8 times too high for five of nine films with much La or Zr, and only 0.4 to 0.6 of the four highest measured constants, those of Nb₂O₅, SrTa₂O₆, LaLuO₃ and a bismuth borate.", "electronic_dielectric_constant": 3.93, "static_dielectric_constant": 18.9, "mean_born_charges_e": {"Al": 2.78, "Hf": 4.76, "La": 4.14, "O": -2.37, "Y": 3.73}}, "run_times": ["r²SCAN+rVV10 relaxation, perturbation theory with a field and Allen–Feldman sums in our DFT code (99 atoms): 632 s on 16 vCPUs (AMD EPYC)."]}